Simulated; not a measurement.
{"formula": "CaCrGe2O6", "space_group": "P2_1/c", "property": "Bader charges", "method": {"name": "r²SCAN+U (U = 1 eV on Cr), with Bader's analysis of the density", "program": "our DFT code", "known_error": "In our tests on over 100 crystals, our DFT code's and VASP's mean charges of an element differed by 0.01 e in the median, and by about 0.3 e at most, in perchlorates, where our DFT code's match a calculation with all the electrons."}, "notes": ["A Bader charge is not an oxidation state: in a salt it's usually smaller, and in an alloy it also counts how the atoms share the space.", "Our own script averages the atoms' charges, and gives any maximum of the density on a bond between two like atoms of a non-metal or metalloid to those atoms.", "The remaining notes are on the crystal's structure and ground state.", "In our tests on oxides, the gap in r²SCAN with a U missed measured ones by 0.5 eV on average, and was about as often too wide as too narrow.", "r²SCAN+U can choose the wrong magnetic order, or give one to a crystal that really has none."], "structure": {"cell": {"a": 10.253, "b": 9.303, "c": 5.219, "beta": 104.4}, "sites": [["Ca", "4e", 0.2152, 0.0502, 0.192], ["Cr", "4e", 0.2717, 0.6603, 0.249], ["Ge", "4e", 0.0092, 0.1481, 0.5989], ["Ge", "4e", 0.4491, 0.1508, 0.7906], ["O", "4e", 0.0631, 0.5231, 0.2371], ["O", "4e", 0.0993, 0.2513, 0.4099], ["O", "4e", 0.1574, 0.6773, 0.8733], ["O", "4e", 0.3473, 0.018, 0.6226], ["O", "4e", 0.3773, 0.6306, 0.6256], ["O", "4e", 0.3987, 0.1926, 0.088]], "relaxed_in": "r²SCAN+U (U = 1 eV on Cr)", "starting_structure": "a calculated one from the Materials Project"}, "values": {"mean_charges_e": {"Ca": 1.65, "Cr": 1.49, "Ge": 2.45, "O": -1.34}, "mean_basin_volumes_Å3": {"Ca": 12.1, "Cr": 10.2, "Ge": 7.5, "O": 13.9}}, "ground_state": {"method": "r²SCAN+U", "program": "our DFT code", "energy_above_hull_meV_per_atom": 133, "magnetic_order": "antiferromagnetic"}, "run_times": {"this_property": ["Our DFT code, r²SCAN+U single point with Bader charges (40 atoms, 72 k-points, spin-polarised): 2.6 min on 16 vCPUs (Intel Xeon)."]}}